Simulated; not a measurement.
{"formula": "Ba8AgIn2", "space_group": "C2/m", "property": "magnetic moments under pressure", "method": {"name": "r²SCAN, from cells of slightly less and more volume with the shape and atoms relaxed, at 0 K", "program": "dft", "known_error": "In our tests of r²SCAN on three strongly magnetic metals, the net moment's fall with pressure was within 12% of the measured one in two of them, but three times too small in YFe₂, and in 29 crystals whose d ln m/d ln V was 1 or more, another meta-GGA found no magnetic order in half, and typically differed by a factor of two in the rest."}, "caution": "The crystal's structure or ground state is in some doubt; see the notes after the results.", "values": {"log_moment_slope_with_log_volume": 1.22, "hydrostatic_bulk_modulus_GPa": 13.3}, "structure": {"cell": {"a": 21.34, "b": 6.003, "c": 8.318, "beta": 107.3}, "sites": [["Ba", "4i", 0.0997, 0, 0.438], ["Ba", "4i", 0.1613, 0, 0.9597], ["Ba", "4i", 0.2935, 0, 0.7006], ["Ba", "4i", 0.4705, 0, 0.2068], ["Ag", "2a", 0, 0, 0], ["In", "4i", 0.3155, 0, 0.2943]], "relaxed_in": "r²SCAN", "starting_structure": "a calculated one from the Alexandria database"}, "ground_state": {"method": "r²SCAN", "program": "dft", "energy_above_hull_meV_per_atom": 16, "magnetic_order": "antiferromagnetic"}, "notes_on_the_results": {"notes": ["With 2% less and more volume (steps of 0.02 in ln V), and the shape and atoms relaxed, in the same magnetic order, the pressure changes by +0.28 and −0.25 GPa, which is a bulk modulus of 13.3 GPa. Each 1% of volume changes a by 0.44%, b by 0.13% and c by 0.37%, and the angles too.", "The integral of the spin density's size, which is 0.22 μB per atom, changes by −2.43% when squeezed and by +2.47% when stretched, so d ln m/d ln V is 1.22.", "The remaining notes are on the crystal's structure and ground state.", "Only some starts reach its moments, and DFT often gives such a metal moments that the real one lacks, so this one's may not be real."]}, "run_times": {"this_property": ["r²SCAN relaxation in a fixed cell, 7 runs (11 atoms, 200 k-points, spin-polarised): from 3.5 min to 7.2 min (both of those: 3 steps) on 16 vCPUs, summing to 37 min."]}}